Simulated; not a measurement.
{"formula": "Ba2InSbSe5", "space_group": "Cmc2_1", "property": "relaxed structure and ground state", "method": {"name": "HSEsol", "program": "dft", "in_general": "The crystal is relaxed with density functional theory in a plane-wave PAW code, using HSEsol, a hybrid of PBEsol with a quarter of exact exchange at short range, with spin. DFT starts from a learned potential's guess (PET-MAD or PET-OMat) where that lies near the starting structure, and from the starting structure too where the guess goes far. A few collinear magnetic orders are tried wherever a moment survives, and the relaxation keeps the starting symmetry unless such an order lowers it. All this is at 0 K, for perfectly ordered crystals, without zero-point energy, spin–orbit coupling, a Hubbard U or long-range dispersion forces. Here r²SCAN relaxes each crystal first and searches its magnetic orders. HSEsol then relaxes it again on a coarser k-mesh, and its energy is corrected to the usual mesh by the change that r²SCAN shows between the two. In HSE06, where we tested it, that leaves an error of about 2 meV per atom in an insulator, and up to 20 in a metal. Where both functionals give a crystal no moments and a gap of over 0.15 eV, and r²SCAN shows that the coarser mesh displaces its structure, that is corrected in the same way.", "caveats": ["HSEsol keeps HSE06's screening length, which HSE06's authors chose partly by its agreement with 13 solids' measured band gaps, and this crystal may have been among them."]}, "values": {"volume_Å3_per_atom": 29.26, "density_g_per_cm3": 5.71, "formation_energy_eV_per_atom": -1.346, "band_gap_eV": 1.43, "least_direct_gap_eV": 2.02, "magnetic_order": "none"}, "structure": {"cell": {"a": 4.261, "b": 18.927, "c": 13.061}, "sites": [["Ba", "4a", 0, 0.1133, 0], ["Ba", "4a", 0, 0.1295, 0.3788], ["In", "4a", 0, 0.4387, 0.2408], ["Sb", "4a", 0, 0.2177, 0.6656], ["Se", "4a", 0, 0.0443, 0.6292], ["Se", "4a", 0, 0.2828, 0.0251], ["Se", "4a", 0, 0.3107, 0.3203], ["Se", "4a", 0, 0.3537, 0.6872], ["Se", "4a", 0, 0.4966, 0.9111]], "relaxed_in": "HSEsol", "starting_structure": "a measured one from the Crystallography Open Database", "before_relaxation": {"space_group": "Cmc2_1", "cell": {"a": 4.305, "b": 18.968, "c": 13.034}, "sites": [["Ba", "4a", 0, 0.1133, 0], ["Ba", "4a", 0, 0.128, 0.3789], ["In", "4a", 0, 0.4389, 0.238], ["Sb", "4a", 0, 0.2205, 0.6642], ["Se", "4a", 0, 0.0442, 0.6281], ["Se", "4a", 0, 0.2834, 0.0225], ["Se", "4a", 0, 0.3099, 0.3173], ["Se", "4a", 0, 0.3561, 0.6868], ["Se", "4a", 0, 0.4982, 0.9101]]}}, "measured": ["Measured at 153 K: a = 4.305 Å, b = 18.968 Å and c = 13.034 Å (Hao et al., Journal of Solid State Chemistry, 2012; COD 1562734). The relaxed volume is 1.0% smaller. In the measured cell, the relaxed fractional coordinates put every atom within 0.06 Å of its measured place."], "notes_on_the_results": {"notes": ["Relaxed Ba₂InSbSe₅: space group Cmc2_1, 18 atoms in the primitive cell, 29.26 Å³ per atom, 5.71 g/cm³", "Neighbours: Ba1 and Ba2 have 8 Se at 3.22 to 3.65 Å. In has 4 Se (1 at 2.54, 2 at 2.60 and 1 at 2.64 Å) [InSe₄ tetrahedron, angles 96 to 116°]. Sb has 6 Se at 2.59 to 3.32 Å. Se1 has 2 In at 2.60 Å (110° apart), 1 Sb at 3.32 Å and 2 Ba at 3.43 and 3.65 Å. Se2 has 2 Sb at 2.81 Å (99° apart) and 3 Ba (1 at 3.22 and 2 at 3.31 Å). Se3 has 1 In at 2.64 Å, 2 Sb at 2.99 Å and 3 Ba (2 at 3.48 and 1 at 3.51 Å). Se4 has 1 Sb at 2.59 Å and 4 Ba at 3.30 Å. Se5 has 1 In at 2.54 Å and 4 Ba (2 at 3.23 and 2 at 3.28 Å). The shortest In–Sb distance is 3.78 Å.", "Formation energy: −1.346 eV per atom, from bcc Ba (space group Im-3m), tetragonal In (space group I4/mmm), rhombohedral Sb (space group R-3m) and trigonal Se (space group P3_121).", "Magnetism: no moments.", "r²SCAN had relaxed the crystal to 30.60 Å³ per atom.", "Band gap (HSEsol): 1.43 eV, indirect, from a point near k = (0.27, 0.94, 0.01) to Γ. The least direct gap is 2.02 eV, at Γ. On this structure r²SCAN's gap is 1.17 eV, and its least direct gap is 1.71 eV. Here k is in the reciprocal axes of the conventional cell."]}, "run_times": {"this_calculation": ["r²SCAN single point, 4 runs (18 atoms): from 47 s (10 k-points) to 2.7 min (80 k-points) on 4 vCPUs, summing to 5.5 min.", "r²SCAN relaxation (18 atoms, 20 k-points, 7 steps): 13 s on 16 vCPUs (AMD EPYC).", "HSEsol relaxation (18 atoms, 10 k-points, 6 steps): 11 min on 16 vCPUs (Intel Xeon).", "r²SCAN single point with band energies, 2 runs (18 atoms, 20 k-points): 19 s (bands at 21 k-points) and 27 s (bands at 49 k-points) on 16 vCPUs (AMD EPYC).", "r²SCAN single point with band energies (18 atoms, 20 k-points, bands at 17 k-points): 1.7 min on 4 vCPUs (Intel Xeon).", "HSEsol single point with band energies (18 atoms, 40 k-points, bands at 2 k-points): 4.8 min on 32 vCPUs (AMD EPYC).", "Together these used 6.1 vCPU-hours."]}}